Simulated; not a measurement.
{"series": "Ions by the loss of Br from WOₙBr2, in the gas", "what_changes": "the number of O ligands, n", "about": "These values are gathered from the members' own records, and the series may have further members that aren't given here. A pair of members is compared in the methods that have both. The methods disagree on it if two put it in opposite orders, each by more than any stated margin, and it's otherwise too close to tell if one is within that margin. Signs are counted likewise. A percentage is null where the mean size is within the margin. Agreement between methods doesn't show that they're right.", "quantities": [{"quantity": "the threshold at 0 K of dissociative attachment, with the electron on what is lost, in eV", "methods_and_checks": ["A threshold is the least energy that an electron has to bring for the parts at rest, with no barrier or resonance calculated, and a negative one means that the step gives out energy. Single points in PySCF, in a triple-zeta basis with diffuse functions (quadruple zeta for CCSD(T)), on ωB97X-D3(BJ) structures, with a shared spin–orbit shift and, unless the value is vertical, zero-point energy. A member may never have been made. Each ion has the lowest form that any start reached. Other isomers weren't searched for, and may lie lower. Thresholds of attachment aren't checked against measurements."], "members": [{"member": "e⁻ + WBr2 → WBr + Br⁻", "ωB97M-V": 0.62, "PBE0-D3(BJ)": 0.62, "r²SCAN-D4": 0.62, "B2GP-PLYP-D3(BJ)": 0.77, "CCSD(T)": 0.6}, {"member": "e⁻ + WOBr2 → WOBr + Br⁻", "note": "The singlet of WOBr2 lies too close to its triplet to be sure of its spin.", "ωB97M-V": 0.76, "PBE0-D3(BJ)": 0.79, "r²SCAN-D4": 0.81, "B2GP-PLYP-D3(BJ)": 0.93, "CCSD(T)": 0.71}, {"member": "e⁻ + WO2Br2 → WO2Br + Br⁻", "ωB97M-V": 0.59, "PBE0-D3(BJ)": 0.73, "r²SCAN-D4": 0.78, "B2GP-PLYP-D3(BJ)": 0.92, "CCSD(T)": 0.67}], "agreement": {"margin": 0.05, "all methods": {"on_each_member's_sign": {"agree": 3, "disagree": 0}, "on_each_pair's_order": {"agree": 1, "disagree": 0, "too_close_to_tell": 2}}, "PBE0-D3(BJ) against ωB97M-V": {"on_each_member's_sign": {"agree": 3, "disagree": 0}, "on_each_pair's_order": {"agree": 2, "disagree": 0, "too_close_to_tell": 1}, "mean_difference": 0.0567, "mean_absolute_difference_as_percent_of_the_mean_size": 8.6, "mean_absolute_difference_in_changes_between_members_as_percent_of_their_mean_size": 82.4}, "r²SCAN-D4 against ωB97M-V": {"on_each_member's_sign": {"agree": 3, "disagree": 0}, "on_each_pair's_order": {"agree": 1, "disagree": 0, "too_close_to_tell": 2}, "mean_difference": 0.08, "mean_absolute_difference_as_percent_of_the_mean_size": 12.2, "mean_absolute_difference_in_changes_between_members_as_percent_of_their_mean_size": 111.8}, "B2GP-PLYP-D3(BJ) against ωB97M-V": {"on_each_member's_sign": {"agree": 3, "disagree": 0}, "on_each_pair's_order": {"agree": 1, "disagree": 0, "too_close_to_tell": 2}, "mean_difference": 0.217, "mean_absolute_difference_as_percent_of_the_mean_size": 33.0, "mean_absolute_difference_in_changes_between_members_as_percent_of_their_mean_size": 105.9}, "CCSD(T) against ωB97M-V": {"on_each_member's_sign": {"agree": 3, "disagree": 0}, "on_each_pair's_order": {"agree": 1, "disagree": 0, "too_close_to_tell": 2}, "mean_difference": 0.00333, "mean_absolute_difference_as_percent_of_the_mean_size": 7.6, "mean_absolute_difference_in_changes_between_members_as_percent_of_their_mean_size": 76.5}}}, {"quantity": "the threshold at 0 K of dissociative ionisation, in eV", "methods_and_checks": ["A threshold is the least energy that an electron has to bring for the parts at rest, with no barrier or resonance calculated, and a negative one means that the step gives out energy. Single points in PySCF, in a triple-zeta basis with diffuse functions (quadruple zeta for CCSD(T)), on ωB97X-D3(BJ) structures, with a shared spin–orbit shift and, unless the value is vertical, zero-point energy. A member may never have been made. Each ion has the lowest form that any start reached. Other isomers weren't searched for, and may lie lower. The check that follows covers only the members that are marked as within it. On 16 measured thresholds of dissociative ionisation (of halomethanes, three hydrides and three carbonyls), ωB97M-V is off by a mean of 0.25 eV (2.1%), which passes the limit of 3% that was set beforehand, as do its trends."], "members": [{"member": "e⁻ + WBr2 → WBr⁺ + Br + 2 e⁻", "ωB97M-V": 11.65, "PBE0-D3(BJ)": 11.73, "r²SCAN-D4": 11.8, "B2GP-PLYP-D3(BJ)": 11.72, "CCSD(T)": 11.65}, {"member": "e⁻ + WOBr2 → WOBr⁺ + Br + 2 e⁻", "note": "The singlet of WOBr2 lies too close to its triplet to be sure of its spin.", "ωB97M-V": 12.41, "PBE0-D3(BJ)": 12.45, "r²SCAN-D4": 12.47, "B2GP-PLYP-D3(BJ)": 12.41, "CCSD(T)": 12.37}, {"member": "e⁻ + WO2Br2 → WO2Br⁺ + Br + 2 e⁻", "ωB97M-V": 13.27, "PBE0-D3(BJ)": 13.32, "r²SCAN-D4": 13.38, "B2GP-PLYP-D3(BJ)": 13.26, "CCSD(T)": 13.2}], "agreement": {"margin": 0.05, "all methods": {"on_each_member's_sign": {"agree": 3, "disagree": 0}, "on_each_pair's_order": {"agree": 3, "disagree": 0}}, "PBE0-D3(BJ) against ωB97M-V": {"on_each_member's_sign": {"agree": 3, "disagree": 0}, "on_each_pair's_order": {"agree": 3, "disagree": 0}, "mean_difference": 0.0567, "mean_absolute_difference_as_percent_of_the_mean_size": 0.5, "mean_absolute_difference_in_changes_between_members_as_percent_of_their_mean_size": 2.5}, "r²SCAN-D4 against ωB97M-V": {"on_each_member's_sign": {"agree": 3, "disagree": 0}, "on_each_pair's_order": {"agree": 3, "disagree": 0}, "mean_difference": 0.107, "mean_absolute_difference_as_percent_of_the_mean_size": 0.9, "mean_absolute_difference_in_changes_between_members_as_percent_of_their_mean_size": 5.6}, "B2GP-PLYP-D3(BJ) against ωB97M-V": {"on_each_member's_sign": {"agree": 3, "disagree": 0}, "on_each_pair's_order": {"agree": 3, "disagree": 0}, "mean_difference": 0.02, "mean_absolute_difference_as_percent_of_the_mean_size": 0.2, "mean_absolute_difference_in_changes_between_members_as_percent_of_their_mean_size": 4.9}, "CCSD(T) against ωB97M-V": {"on_each_member's_sign": {"agree": 3, "disagree": 0}, "on_each_pair's_order": {"agree": 3, "disagree": 0}, "mean_difference": -0.0367, "mean_absolute_difference_as_percent_of_the_mean_size": 0.3, "mean_absolute_difference_in_changes_between_members_as_percent_of_their_mean_size": 4.3}}}, {"quantity": "the threshold at 0 K of dissociative attachment, with the electron on what remains, in eV", "methods_and_checks": ["A threshold is the least energy that an electron has to bring for the parts at rest, with no barrier or resonance calculated, and a negative one means that the step gives out energy. Single points in PySCF, in a triple-zeta basis with diffuse functions (quadruple zeta for CCSD(T)), on ωB97X-D3(BJ) structures, with a shared spin–orbit shift and, unless the value is vertical, zero-point energy. A member may never have been made. Each ion has the lowest form that any start reached. Other isomers weren't searched for, and may lie lower. Thresholds of attachment aren't checked against measurements."], "members": [{"member": "e⁻ + WBr2 → WBr⁻ + Br", "note": "The methods disagree on the spin of WBr⁻: the septet is lower in r²SCAN-D4, by up to 0.07 eV. The relaxed WBr⁻ is taken as the quintet in every method. The spin–orbit shift, which is only rough for a transition metal's ions, is 0.35 eV for this value.", "ωB97M-V": 2.11, "PBE0-D3(BJ)": 2.48, "r²SCAN-D4": 2.61, "B2GP-PLYP-D3(BJ)": 2.41, "CCSD(T)": 2.13}, {"member": "e⁻ + WOBr2 → WOBr⁻ + Br", "note": "The methods disagree on the spin of WOBr⁻: the singlet is lower in r²SCAN-D4, by up to 0.06 eV. The relaxed WOBr⁻ is taken as the triplet in every method. The singlet of WOBr2 lies too close to its triplet to be sure of its spin.", "ωB97M-V": 2.0, "PBE0-D3(BJ)": 2.37, "r²SCAN-D4": 2.61, "B2GP-PLYP-D3(BJ)": 2.29, "CCSD(T)": 2.05}, {"member": "e⁻ + WO2Br2 → WO2Br⁻ + Br", "ωB97M-V": 1.19, "PBE0-D3(BJ)": 1.56, "r²SCAN-D4": 1.76, "B2GP-PLYP-D3(BJ)": 1.65, "CCSD(T)": 1.31}], "agreement": {"margin": 0.05, "all methods": {"on_each_member's_sign": {"agree": 3, "disagree": 0}, "on_each_pair's_order": {"agree": 2, "disagree": 0, "too_close_to_tell": 1}}, "PBE0-D3(BJ) against ωB97M-V": {"on_each_member's_sign": {"agree": 3, "disagree": 0}, "on_each_pair's_order": {"agree": 3, "disagree": 0}, "mean_difference": 0.37, "mean_absolute_difference_as_percent_of_the_mean_size": 20.9, "mean_absolute_difference_in_changes_between_members_as_percent_of_their_mean_size": 0.0}, "r²SCAN-D4 against ωB97M-V": {"on_each_member's_sign": {"agree": 3, "disagree": 0}, "on_each_pair's_order": {"agree": 2, "disagree": 0, "too_close_to_tell": 1}, "mean_difference": 0.56, "mean_absolute_difference_as_percent_of_the_mean_size": 31.7, "mean_absolute_difference_in_changes_between_members_as_percent_of_their_mean_size": 12.0}, "B2GP-PLYP-D3(BJ) against ωB97M-V": {"on_each_member's_sign": {"agree": 3, "disagree": 0}, "on_each_pair's_order": {"agree": 3, "disagree": 0}, "mean_difference": 0.35, "mean_absolute_difference_as_percent_of_the_mean_size": 19.8, "mean_absolute_difference_in_changes_between_members_as_percent_of_their_mean_size": 18.5}, "CCSD(T) against ωB97M-V": {"on_each_member's_sign": {"agree": 3, "disagree": 0}, "on_each_pair's_order": {"agree": 3, "disagree": 0}, "mean_difference": 0.0633, "mean_absolute_difference_as_percent_of_the_mean_size": 3.6, "mean_absolute_difference_in_changes_between_members_as_percent_of_their_mean_size": 10.9}}}]}